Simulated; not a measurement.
{"material": "amorphous SiO₂/largely crystalline HfO₂ with an oxide layer of 75% Y and 25% Sc", "family": "dipole layers between amorphous silica and largely crystalline hafnia", "design": {"dopant": "Y", "codopant": "Sc", "share": 25}, "added_cations_1e14_per_cm2": {"Sc": 1.81, "Y": 5.44}, "method": "Learned potentials made this structure. NEP89 quenched the two films, and PET-MAD relaxed them, and then, with every mass set to 25 u, melted the middle of the stack at 5000 K, held it at 3200 K for 4.5 ps, cooled it to 1400 K in 9 ps and then to 100 K, and relaxed it. r²SCAN at 500 eV (PAW, Γ point, dipole correction) then relaxed it for up to 12 steps, towards 0.12 eV/Å. Atoms tagged 0 stayed where the potentials put them, and those tagged 2 moved as one body. The undoped stacks' and crystalline oxides' values were calculated beforehand in the DFT code, with the same PAW files. A threshold shift is the vacuum step of a blank, which is the same stack with a layer of HfO₂, less this stack's.", "check_against_measurements": "This method missed its check: for six elements, differences between mean shifts were 0.32 V off, where 0.25 was allowed and predicting no change gives 0.44. That supports a large change's direction, and not its size. The other quantities are unchecked. Measured with Sc alone, in other stacks: −0.05 V for a whole film of its oxide, with fixed charge taken out (Adachi et al., ECS Transactions 11(4), 157, 2007). Measured with Y alone, in other stacks: −0.14 V for 0.1 nm of its oxide, and −0.22 V for 0.7 nm (Zheng et al., IEEE Transactions on Electron Devices, 2022).", "limits": "There is no silicon channel, gate metal or fixed charge, and the layer was put at the interface by hand. The potentials have no explicit long-range electrostatics. PET-MAD's energies favour large dipoles more than r²SCAN's do, so it probably exaggerates differences between layers. The slab's free faces can set its gap. The melt's height is fixed by an assumed volume for each oxide, which the added thickness mostly repeats.", "note": "This is one small glass. Its step scatters from glass to glass by 0.6 to 1.2 V, depending on the layer, so only the mean of many is a prediction. A state's shares are as the DFT code divides it among the atoms, and another division would give other shares.", "zero_of_the_shifts": "The blank only adds HfO₂ to HfO₂, which should shift nothing, yet its vacuum step lies 0.26 ± 0.05 V from that of the stack with no layer, for an unknown cause. So the zero of these shifts is unsure by about that much, and those from the blank were mostly more negative than the measured ones.", "threshold_shift_of_all_cells_V": {"mean": -0.371, "standard_error": 0.071, "cells": 128, "mean_from_the_stack_with_no_layer": -0.106}, "r2SCAN": {"vacuum_step_hafnia_less_silica_eV": -0.205, "slab_gap_eV": 4.245, "highest_filled_state_shares": {"O": 0.94, "Si": 0.01, "Hf": 0.01, "Sc": 0.02, "Y": 0.01}, "lowest_empty_state_shares": {"O": 0.68, "Si": 0.24, "Hf": 0.03, "Sc": 0.01, "Y": 0.04}, "threshold_shift_V": -1.722, "largest_force_left_eV_per_angstrom": 0.066, "dopants": {"Sc": {"effective_coordination_number": 4.3, "oxygen_bond_angstrom": 2.026, "share_of_its_oxygens_on_Si": 0.33, "share_of_its_oxygens_on_Hf": 0.67}, "Y": {"effective_coordination_number": 4.84, "oxygen_bond_angstrom": 2.245, "share_of_its_oxygens_on_Si": 0.52, "share_of_its_oxygens_on_Hf": 0.52}}, "Si_O_Si_bridges": 41, "oxygens_on_one_Si": 14, "O_O_bonds": 0}, "structure_from_the_learned_potentials": {"cell_angstrom": [10.5, 10.5, 29.0], "elements": "O O O O Si O O Si Si Si O O Si O O O O Si Si O O O O O Si Si O Si O O O O O Si Si Si O Si Si Si Si O O O O O O Si O O O O O O O O O O Si Si Si O O Si O O Si O O O Si O O O O O Hf O O Hf O O O O Hf O O O O O O O Hf O Hf O Hf O O Hf O O Hf Hf Hf Hf O Hf Hf O O Hf O O Hf O O O O O O Hf Hf O Hf O O O O O Hf Hf Hf O O Hf O Hf O O Hf O O O O Sc Y Sc O O Y O O O Y Y O O O O Y O O Y", "tags": "10110100000110001001000101100101011111111000110110010101111011101001000121111222212212211111221112221112111221121212212121112112121222221221122211111111111111111111", "positions_angstrom": [[2.438, 6.522, 10.282], [8.428, 9.501, 7.358], [1.236, 2.463, 9.565], [3.145, 10.047, 14.824], [6.46, 1.243, 5.881], [8.05, 5.544, 12.209], [7.334, 5.438, 5.598], [0.918, 10.482, 6.395], [5.293, 10.36, 8.126], [8.407, 6.592, 6.056], [3.147, 2.494, 5.964], [8.321, 4.344, 16.466], [5.912, 8.885, 10.597], [2.041, 4.934, 5.934], [6.105, 4.55, 7.848], [6.341, 0.931, 7.474], [5.383, 10.18, 9.74], [0.314, 2.493, 8.208], [7.405, 8.448, 8.053], [1.933, 8.695, 12.42], [0.814, 1.424, 7.118], [8.409, 8.034, 5.226], [5.873, 8.886, 7.664], [4.781, 5.33, 9.959], [0.693, 5.272, 6.802], [6.392, 9.019, 13.724], [6.648, 3.22, 12.16], [3.574, 0.929, 6.009], [9.287, 2.164, 8.601], [5.354, 2.829, 9.758], [3.861, 0.274, 7.485], [2.056, 9.836, 10.031], [2.281, 0.068, 5.497], [0.681, 9.489, 9.237], [4.132, 0.449, 13.837], [9.33, 8.19, 14.815], [8.918, 3.735, 13.728], [0.979, 6.547, 9.618], [9.106, 1.331, 9.991], [7.477, 4.303, 13.122], [2.312, 10.061, 11.673], [7.872, 6.982, 7.549], [10.147, 10.115, 5.447], [5.003, 0.852, 5.211], [6.508, 9.066, 12.056], [0.211, 7.988, 9.639], [0.218, 3.897, 7.467], [6.811, 2.848, 10.564], [1.523, 0.97, 11.883], [9.927, 5.966, 6.031], [1.153, 6.205, 8.03], [4.736, 7.789, 10.613], [7.592, 0.254, 5.221], [3.816, 10.418, 12.277], [3.555, 4.084, 7.975], [7.521, 1.372, 10.347], [3.945, 5.982, 12.421], [7.684, 4.02, 9.911], [0.942, 2.334, 11.225], [6.264, 4.364, 6.216], [3.943, 6.383, 10.869], [9.902, 10.417, 9.709], [10.411, 5.666, 10.479], [4.898, 4.13, 8.888], [9.81, 2.104, 11.226], [6.743, 2.852, 5.766], [3.355, 4.049, 6.349], [1.354, 3.606, 12.081], [0.94, 9.397, 7.599], [4.732, 4.597, 5.661], [8.635, 9.6, 5.748], [7.26, 8.244, 9.695], [4.524, 9.595, 21.973], [8.399, 0.783, 20.121], [5.714, 2.734, 17.96], [3.16, 4.372, 20.09], [9.5, 4.55, 18.183], [7.292, 0.848, 23.733], [1.994, 9.593, 21.767], [0.752, 2.595, 23.356], [7.292, 7.851, 23.745], [2.261, 7.564, 15.886], [7.292, 4.344, 23.739], [4.849, 4.349, 23.782], [1.9, 5.57, 16.272], [4.849, 7.843, 23.784], [4.528, 2.597, 21.968], [3.053, 2.677, 18.1], [5.583, 9.424, 18.071], [8.386, 4.445, 20.095], [0.668, 0.997, 19.419], [8.368, 7.881, 20.1], [5.997, 2.596, 23.362], [9.771, 9.594, 21.976], [4.387, 4.283, 18.236], [0.355, 6.254, 17.932], [7.063, 2.623, 19.612], [4.85, 0.848, 23.784], [7.243, 6.104, 21.784], [5.996, 9.595, 23.365], [8.234, 6.187, 18.216], [0.637, 4.227, 19.499], [9.552, 0.72, 18.209], [0.747, 6.096, 23.358], [1.896, 2.617, 19.698], [1.73, 9.601, 19.588], [5.78, 7.788, 19.957], [3.409, 7.845, 22.253], [5.992, 6.096, 23.365], [9.915, 1.303, 16.376], [5.832, 4.397, 19.79], [8.656, 7.847, 22.266], [2.981, 9.476, 17.99], [7.242, 9.597, 21.78], [6.918, 6.088, 19.736], [4.526, 6.097, 21.965], [10.104, 4.349, 23.786], [8.818, 7.596, 16.283], [2.046, 7.849, 23.731], [3.111, 7.867, 20.081], [9.772, 6.099, 21.972], [1.654, 6.105, 19.656], [6.962, 9.619, 19.671], [3.112, 0.796, 20.098], [3.412, 4.347, 22.25], [2.99, 6.095, 18.14], [2.017, 5.433, 14.264], [1.999, 2.598, 21.767], [5.599, 6.195, 17.817], [2.046, 4.342, 23.724], [4.399, 7.851, 18.469], [3.414, 0.846, 22.25], [8.66, 4.348, 22.265], [10.105, 0.847, 23.785], [9.775, 2.599, 21.972], [0.751, 9.593, 23.357], [0.449, 4.097, 16.517], [8.662, 0.847, 22.262], [2.045, 0.843, 23.721], [0.377, 9.475, 17.898], [9.531, 7.895, 18.341], [1.996, 6.102, 21.771], [10.103, 7.844, 23.789], [7.248, 2.601, 21.778], [6.392, 4.753, 14.261], [1.614, 9.44, 16.106], [3.19, 7.696, 13.859], [9.528, 3.032, 15.576], [9.819, 6.901, 13.974], [8.704, 2.607, 18.36], [7.135, 6.086, 16.07], [5.929, 0.893, 19.807], [8.313, 9.607, 18.15], [3.988, 2.036, 14.033], [4.458, 0.86, 18.23], [8.248, 5.96, 10.17], [5.449, 7.83, 14.302], [0.572, 7.872, 19.851], [0.015, 9.246, 15.046], [5.691, 10.455, 14.109], [4.034, 4.165, 13.975], [7.932, 8.853, 14.206], [3.735, 4.61, 16.175], [0.032, 5.227, 12.838]]}, "structure_after_r2SCAN": {"cell_angstrom": [10.5, 10.5, 29.0], "elements": "O O O O Si O O Si Si Si O O Si O O O O Si Si O O O O O Si Si O Si O O O O O Si Si Si O Si Si Si Si O O O O O O Si O O O O O O O O O O Si Si Si O O Si O O Si O O O Si O O O O O Hf O O Hf O O O O Hf O O O O O O O Hf O Hf O Hf O O Hf O O Hf Hf Hf Hf O Hf Hf O O Hf O O Hf O O O O O O Hf Hf O Hf O O O O O Hf Hf Hf O O Hf O Hf O O Hf O O O O Sc Y Sc O O Y O O O Y Y O O O O Y O O Y", "tags": "10110100000110001001000101100101011111111000110110010101111011101001000121111222212212211111221112221112111221121212212121112112121222221221122211111111111111111111", "positions_angstrom": [[2.39, 6.451, 10.274], [8.428, 9.501, 7.358], [1.245, 2.502, 9.551], [3.139, 10.192, 14.586], [6.46, 1.243, 5.881], [7.603, 5.708, 11.952], [7.334, 5.438, 5.598], [0.918, 10.482, 6.395], [5.293, 10.36, 8.126], [8.407, 6.592, 6.056], [3.147, 2.494, 5.964], [8.069, 4.695, 16.052], [5.854, 8.876, 10.5], [2.041, 4.934, 5.934], [6.105, 4.55, 7.848], [6.341, 0.931, 7.474], [5.381, 10.225, 9.722], [0.314, 2.493, 8.208], [7.405, 8.448, 8.053], [1.992, 8.766, 12.259], [0.814, 1.424, 7.118], [8.409, 8.034, 5.226], [5.873, 8.886, 7.664], [4.781, 5.308, 9.97], [0.693, 5.272, 6.802], [6.398, 9.224, 13.607], [6.496, 3.214, 12.048], [3.574, 0.929, 6.009], [9.287, 2.164, 8.601], [5.331, 2.779, 9.673], [3.861, 0.274, 7.485], [2.072, 9.947, 9.928], [2.281, 0.068, 5.497], [0.68, 9.516, 9.224], [4.119, 0.604, 13.631], [9.269, 8.39, 14.405], [8.709, 3.952, 13.443], [0.939, 6.549, 9.603], [9.108, 1.338, 9.997], [7.218, 4.445, 12.904], [2.332, 10.157, 11.554], [7.872, 6.982, 7.549], [10.147, 10.115, 5.447], [5.003, 0.852, 5.211], [6.321, 9.039, 11.98], [0.251, 8.017, 9.649], [0.218, 3.897, 7.467], [6.774, 2.783, 10.499], [1.51, 1.021, 11.855], [9.927, 5.966, 6.031], [1.153, 6.205, 8.03], [4.652, 7.822, 10.355], [7.592, 0.254, 5.221], [3.845, 10.545, 12.082], [3.555, 4.084, 7.975], [7.524, 1.32, 10.354], [3.994, 6.16, 12.344], [7.695, 3.912, 9.844], [0.944, 2.39, 11.205], [6.264, 4.364, 6.216], [3.925, 6.43, 10.776], [9.902, 10.425, 9.706], [10.32, 5.669, 10.391], [4.898, 4.13, 8.888], [9.817, 2.148, 11.206], [6.743, 2.852, 5.766], [3.355, 4.049, 6.349], [1.388, 3.664, 12.052], [0.94, 9.397, 7.599], [4.732, 4.597, 5.661], [8.635, 9.6, 5.748], [7.245, 8.253, 9.676], [4.252, 9.887, 21.489], [8.141, 1.102, 19.618], [5.493, 3.013, 17.492], [2.911, 4.622, 19.642], [9.23, 4.875, 17.727], [7.021, 1.141, 23.249], [1.723, 9.885, 21.283], [0.481, 2.887, 22.872], [7.02, 8.143, 23.261], [2.227, 7.801, 15.658], [7.02, 4.636, 23.255], [4.577, 4.641, 23.298], [1.663, 5.816, 15.935], [4.577, 8.135, 23.3], [4.256, 2.889, 21.484], [2.811, 2.954, 17.636], [5.33, 9.696, 17.585], [8.135, 4.703, 19.585], [0.414, 1.28, 18.953], [8.09, 8.18, 19.64], [5.726, 2.888, 22.878], [9.499, 9.887, 21.492], [4.153, 4.548, 17.834], [0.12, 6.527, 17.472], [6.84, 2.89, 19.102], [4.579, 1.14, 23.3], [6.972, 6.396, 21.3], [5.724, 9.887, 22.881], [7.973, 6.517, 17.776], [0.391, 4.506, 19.017], [9.327, 0.968, 17.728], [0.475, 6.388, 22.874], [1.638, 2.895, 19.225], [1.474, 9.895, 19.145], [5.496, 8.081, 19.479], [3.138, 8.137, 21.769], [5.72, 6.388, 22.881], [9.788, 1.453, 15.902], [5.594, 4.666, 19.35], [8.385, 8.139, 21.782], [2.739, 9.799, 17.564], [6.97, 9.889, 21.296], [6.637, 6.388, 19.266], [4.255, 6.39, 21.481], [9.833, 4.641, 23.302], [8.708, 7.842, 15.856], [1.774, 8.141, 23.247], [2.842, 8.158, 19.598], [9.501, 6.391, 21.488], [1.385, 6.385, 19.219], [6.694, 9.897, 19.182], [2.854, 1.088, 19.628], [3.141, 4.639, 21.766], [2.751, 6.312, 17.754], [1.823, 5.758, 13.938], [1.727, 2.89, 21.283], [5.331, 6.464, 17.387], [1.774, 4.634, 23.24], [4.125, 8.136, 17.985], [3.142, 1.138, 21.766], [8.388, 4.64, 21.781], [9.834, 1.139, 23.301], [9.503, 2.891, 21.488], [0.479, 9.885, 22.873], [0.18, 4.353, 16.03], [8.391, 1.139, 21.778], [1.774, 1.136, 23.237], [0.151, 9.737, 17.455], [9.287, 8.185, 17.896], [1.724, 6.394, 21.287], [9.832, 8.136, 23.305], [6.976, 2.893, 21.294], [6.118, 4.871, 14.026], [1.494, 9.693, 15.757], [3.23, 7.857, 13.716], [9.182, 3.206, 15.301], [9.584, 7.076, 13.529], [8.487, 2.87, 17.76], [6.867, 6.428, 15.643], [5.679, 1.176, 19.322], [8.062, 9.875, 17.672], [3.925, 2.171, 13.835], [4.212, 1.145, 17.753], [8.138, 5.897, 9.992], [5.593, 8.003, 14.334], [0.304, 8.147, 19.406], [0.04, 9.337, 14.576], [5.67, 10.641, 13.939], [3.806, 4.282, 13.706], [7.975, 9.256, 13.873], [3.488, 4.858, 15.796], [-0.033, 5.326, 12.709]]}, "run_times": ["melt and quench of 2 cells with the learned potential PET-MAD, 64 runs (164 atoms): 2,374 to 6,176 s each on 4 vCPUs (AMD EPYC, Intel Xeon).", "r²SCAN relaxation, 128 runs (164 atoms): 116 to 1,543 s each on 16 vCPUs (AMD EPYC, Intel Xeon).", "HSE06 single point, 4 runs (164 atoms): 417 to 856 s each on 16 vCPUs (AMD EPYC, Intel Xeon)."]}